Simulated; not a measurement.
{"formula": "LiNi2P3O10", "space_group": "P2_1/m", "property": "magnetic ground state among collinear orders", "method": {"name": "r²SCAN+U (U = 2.4 eV on Ni)", "program": "dft", "known_error": "On oxides and halides with a U in our tests, it told rightly whether a magnet has a net moment or is an antiferromagnet in 158 of 184, missed measured ordered moments by 0.3 μB on average, and gave an order to 10 of 11 that really have none. Its competing phases and elements may have used one too. Put on one zero, their energies agreed within 0.13 meV per atom in nine of ten, but about one magnetic run in fifty ended in another state."}, "notes": ["The moments are spins alone, and a site's is that within a sphere whose radius is about 0.4 of its atom's shortest bond.", "A label such as O6 counts that element's sites, in the structure's order.", "In our tests on oxides of divalent Mn or Ni, the gap in r²SCAN with a U was mostly too narrow, by up to 1.8 eV."], "caution": "Some of these results are doubtful; see the notes after them.", "values": {"magnetic_order": "antiferromagnetic", "kind_of_order_is_decided_in_this_method": true, "net_moment_μB_per_formula_unit": 0.0, "site_moments_μB": {"Ni": [1.74, -1.74], "O6": [0.04, -0.04]}, "list_of_orders": [{"order": "spins opposed in none of the Ni–Ni pairs at 3.02 Å, none at 3.20 Å, all at 4.59 Å and none at 6.08 Å", "energy_meV_per_magnetic_atom": -0.7}, {"order": "spins opposed in none of the Ni–Ni pairs at 3.02 Å, none at 3.20 Å, all at 4.59 Å and all at 6.08 Å", "energy_meV_per_magnetic_atom": -0.6}, {"order": "the ground state's order (spins opposed in all of the Ni–Ni pairs at 3.02 Å, none at 3.20 Å, none at 4.59 Å and none at 6.08 Å)", "energy_meV_per_magnetic_atom": -0.6}, {"order": "spins opposed in all of the Ni–Ni pairs at 3.02 Å, none at 3.20 Å, none at 4.59 Å and all at 6.08 Å", "energy_meV_per_magnetic_atom": -0.6}, {"order": "parallel spins", "energy_meV_per_magnetic_atom": 0}]}, "structure": {"cell": {"a": 4.588, "b": 8.366, "c": 8.923, "beta": 98.01}, "sites": [["Li", "2a", 0, 0, 0], ["Ni", "4f", 0.0357, 0.0694, 0.3366], ["P", "2e", 0.3322, 0.25, 0.8214], ["P", "2e", 0.4632, 0.25, 0.146], ["P", "2e", 0.6016, 0.25, 0.5347], ["O", "2e", 0.2931, 0.25, 0.4458], ["O", "2e", 0.5538, 0.25, 0.9758], ["O", "2e", 0.5681, 0.25, 0.7104], ["O", "2e", 0.7677, 0.25, 0.2398], ["O", "4f", 0.1593, 0.0977, 0.8123], ["O", "4f", 0.2292, 0.5969, 0.4869], ["O", "4f", 0.2886, 0.0982, 0.1602]], "relaxed_in": "r²SCAN+U (U = 2.4 eV on Ni)", "starting_structure": "a measured one from the Crystallography Open Database"}, "ground_state": {"method": "r²SCAN+U", "program": "dft", "energy_above_hull_meV_per_atom": 0}, "notes_on_the_results": {"notes": ["By their coarse meshes of k-points, the list's energies can be several meV off.", "The lowest orders that were compared lie within 1 meV per magnetic atom of each other, so in this method the crystal would order only below about 10 K, if at all, unless other pairs of spins couple more strongly.", "Spins are opposed in all of the Ni–Ni pairs at 3.02 Å and in none at 3.20 Å. The spins form (010) layers 1.2 to 3.0 Å apart, two up and two down.", "This is the lowest state found from 18 collinear starts. The list's distances and energies, per Ni, are from rougher runs with fewer k-points, on the structure relaxed from parallel spins. With the full k-points, and relaxed only where that promised a gain, this state lies 0.6 meV per Ni below parallel spins. Relaxing this order promised next to no gain, so its structure is the one to which the parallel start relaxed. The order that is lowest in the list has no final run to set against this one, so the pattern of the opposed spins is in doubt. The list leaves out further states, from 0.0 up."]}}